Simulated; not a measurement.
{"property": "adsorption energy", "adsorbate": "Pt(MeCp)Me3", "adsorbate_name": "trimethyl(methylcyclopentadienyl)platinum", "adsorbate_formula": "C9H16Pt", "surface": "bare TiN(100)", "series": ["Adsorption of Pt(MeCp)Me3 on the metals, nitrides and oxides that meet in selective deposition, changing the surface"], "definition": "The energy of the slab with one adsorbate, less those of the relaxed clean slab and the free adsorbate, so that a negative one means binding. It has no zero-point, thermal or spin–orbit term.", "method": "Plane-wave PAW DFT, with a dipole correction and Gaussian smearing of 0.2 eV, extrapolated to none. r²SCAN+rVV10 relaxed the slabs at a cutoff of 570 eV with a shifted 2×2 mesh, and their energies are single points with a Γ-centred 3×3 mesh. rev-vdW-DF2 and vdW-DF2 each relaxed the lowest structure and its references again, with no search of its own (so a looser form may be lower in it) and with the slab scaled to its own lattice, at 510 eV (570 for vdW-DF2). The free adsorbate is in a box, at Γ with 0.01 eV of smearing, relaxed from a conformer that the learned potential OrbMol chose. The DFT code's cutoffs are the middle of a smooth edge, and its single points have its search for lower electronic states. The slab's runs have no spin.", "slab": "The slab was cut from the bulk crystal, with 4 atomic layers. The lowest 2 are held at the bulk's places. Its cell has 52 Ti and 52 N, and one adsorbate on one side, which is 0.86 per nm².", "search": "The learned potential PET-MAD with D3 and another learned potential proposed poses from 240 starts and 48 further moves. DFT took a few steps in 14 trials, and went on to relax 2. The search was for the whole molecule, and didn't look for its reactions, whose products may lie much lower. A further search with PET-MAD, from 80 more starts, let the molecule's ligands slip on its metal, and DFT's trials include its best whole poses. Starts were put in contact, so a barrier may lie between the gas and a structure here.", "known_errors": "Against 5 measured energies of small molecules on RuO₂, IrO₂ and TiN, r²SCAN+rVV10 failed our check. It missed them by 0.47 eV on average (41% of their mean), mostly binding too strongly. The other methods' errors in the energies were 31% in rev-vdW-DF2, 17% in vdW-DF2 and 36% in RPBE. None of those adsorbates had Pt. Against the RPA on its own structures, on Cu, Ru, Mo and TiN, r²SCAN+rVV10 bound molecules more strongly by 0.42 eV on average (44%, in 38 cases), and atoms and radicals by 0.45 eV (12%, in 17). rev-vdW-DF2 did so by 21% and 13%. In 70 random cases, two searches that were at least as thorough as this one differed by over 0.05 eV in five (by up to 1.2 eV, or about 50%), and in a sixth only one of them found a minimum with the molecule whole. So a lower structure is missed in a few per cent or more. In 25 cases, 1.3 to 2 times the area moved the energy by 0.02 eV on average (1%), and 0.19 at most. On ten metallic faces two more held layers moved CO's and O's energies by 0.06 eV on average (2%), and by 0.13 at most. ", "notes": ["A ligand has slipped or loosened, so that 4 of the molecule's 8 Pt–C bonds are still near a normal length."], "doubts": ["Some of these results are doubtful; see the notes after them."], "adsorption_energy_eV": {"r²SCAN+rVV10": -2.23, "rev-vdW-DF2": -1.66, "vdW-DF2": -1.71}, "agreement": "The 3 functionals agree on the sign. They span 0.57 eV, or 26% of r²SCAN+rVV10's value.", "in_r²SCAN+rVV10": {"geometry": {"about": "A bond here is a distance within 0.4 Å of the sum of two covalent radii, or 0.3 Å with H.", "binding": "Its Pt is bonded to 1 Ti of the surface. Within the adsorbate 4 Pt–C bonds opened.", "bonds_to_the_surface": {"adsorbate Pt (which had bonds to 8 C) to surface Ti (which had 5 N among its neighbours)": {"ang": [2.4], "bond_index_ICOBI": [0.85]}}, "height_of_its_lowest_Pt_over_the_outermost_N_and_Ti_ang": 2.64, "its_most_changed_bonds_free_and_adsorbed_ang": {"Pt–C": [[2.349, 4.337], [2.327, 4.31], [2.332, 3.234], [2.325, 3.213]], "C–C": [[1.431, 1.37], [1.413, 1.461], [1.421, 1.374], [1.434, 1.471]], "C–H": [[1.079, 1.105], [1.091, 1.11], [1.089, 1.107], [1.091, 1.109]]}, "largest_move_in_the_slab_but_for_H_ang": {"Ti": 0.34}, "shortest_distance_to_its_periodic_images_ang": 3.18}, "parts_of_the_energy_eV": {"straining_the_slab": 1.11, "straining_the_adsorbate": 4.59, "between_its_periodic_images_without_the_slab": -0.04, "joining_the_two_in_those_shapes": -7.89}, "rVV10's_term_within_the_whole_eV": -0.98, "bader_charges_e": {"net_on_the_adsorbate's_atoms": -1.24, "at_its_closest_bonds_before_and_after": {"adsorbate Pt (which had bonds to 8 C)": [0.55, 0.23], "surface Ti (which had 5 N among its neighbours)": [1.84, 1.91]}}, "dipole_of_the_free_adsorbate_debye": 1.8, "work_function_clean_and_covered_eV": [2.78, 3.43], "d_band_centre_of_the_clean_site_from_the_fermi_level_eV": {"Ti": 0.83}, "other_relaxed_structures": [{"binding": "Its Pt is bonded to 1 Ti of the surface; 2 of its C are each bonded to 1 Ti of the surface. Within the adsorbate 4 Pt–C bonds opened.", "closest_bonds": ["adsorbate Pt (which had bonds to 8 C) to surface Ti (which had 5 N among its neighbours), 2.44 Å", "adsorbate C (which had bonds to 2 C, 1 H and 1 Pt) to surface Ti (which had 5 N among its neighbours), 2.68 Å"], "energy_from_the_same_zero_eV": -2.18}], "structure": {"about": "In Å, from the slab's nearest atom, with z along the outward normal.", "cell_ang": [[10.77, 0.0, 0.0], [0.0, 10.77, 0.0], [0.0, 0.0, 27.0]], "adsorbate": ["Pt -1.66 -2.11 2.68", "C -5.38 -4.28 2.89", "C -4.47 -5.41 2.76", "C -4.89 -6.84 2.73", "C -3.19 -4.94 2.95", "C -3.22 -3.51 3.29", "C -4.64 -3.17 3.22", "H -6.46 -4.34 2.84", "H -5.16 -7.18 3.74", "H -4.09 -7.50 2.40", "H -5.80 -7.00 2.14", "H -2.32 -5.57 3.04", "H -2.82 -3.35 4.30", "H -5.06 -2.20 3.46", "C -0.15 -3.58 2.88", "H 0.16 -3.62 3.94", "H 0.77 -3.31 2.33", "H -0.45 -4.59 2.60", "C -3.06 -0.53 2.85", "H -3.41 -0.44 3.89", "H -4.02 -0.64 2.29", "H -2.63 0.44 2.58", "C -0.17 -0.66 2.71", "H -0.10 -0.31 3.75", "H 0.82 -1.01 2.43", "H -0.42 0.28 2.17"], "nearest_atoms_of_the_slab": ["Ti 0.00 0.00 0.00", "Ti -4.14 -0.82 0.00", "Ti -4.98 -7.46 -0.02", "Ti -1.67 -2.46 0.31", "Ti 0.81 -4.13 0.00", "N -7.05 -7.87 0.11", "N -2.90 -7.04 0.10", "N 0.42 -2.07 0.03", "N -1.25 -4.55 0.08", "N -5.41 -5.39 0.04", "N -0.42 2.08 0.11", "N -2.08 -0.39 0.01", "Ti -2.49 1.67 -0.04", "Ti -3.31 -4.97 0.05", "N -4.56 1.25 0.10", "N 2.07 0.42 0.10", "Ti -7.47 -5.79 -0.04", "Ti 2.50 -1.66 -0.03", "Ti -5.80 -3.32 0.03", "N 2.89 -3.73 0.12", "N -6.22 -1.24 0.12", "N -3.73 -2.90 0.07", "Ti -0.83 -6.63 -0.03", "N 1.23 -6.21 0.11", "Ti 1.65 2.49 -0.03", "Ti -6.63 -9.95 -0.03"]}}, "as_the_other_functionals_relaxed_it": {"rev-vdW-DF2": {"lattice_longer_by_percent": 0.1, "bond_from_its_Pt_to_Ti_ang": 2.41}, "vdW-DF2": {"lattice_longer_by_percent": 2.5, "bond_from_its_Pt_to_Ti_ang": 2.42}}, "orbital_levels_from_the_vacuum_eV": {"about": "An empty level within 1.2 eV of the vacuum is left out.", "r²SCAN+rVV10": {"free_adsorbate": {"highest_filled": -5.28}}}, "notes_on_the_results": {"doubts": ["It counts as whole, but has 4 Pt–C bonds stretched by over 18%, and so has gone part of the way to a reaction."]}, "runs_below": "They are those on the slab with its adsorbate, and any that ran out of memory. The references' had like inputs, and are left out with their warnings. The first steps were stopped after six on purpose, which the DFT code can call a failure.", "run_times": ["relaxations with a learned potential, and not DFT (130 atoms): 52 s on one shared H100.", "search for poses with the learned potential PET-MAD-S 1.6.0 and D3, 2 runs (130 atoms): 1,285 to 2,056 s each on 16 vCPUs (AMD EPYC).", "r²SCAN+rVV10 first steps from several poses in the DFT code, 4 runs (130 atoms): 683 to 2,173 s each on 8 vCPUs (AMD EPYC, Intel Xeon).", "r²SCAN+rVV10 relaxation, 3 runs (130 atoms): 597 to 913 s each on 8 vCPUs (AMD EPYC, Intel Xeon).", "r²SCAN+rVV10 single point, 2 runs (130 atoms): 371 to 641 s each on 16 vCPUs (AMD EPYC).", "run in the DFT code that needed more memory: 362 s on 8 vCPUs (AMD EPYC).", "rev-vdW-DF2 relaxation (130 atoms): 378 s on 8 vCPUs (AMD EPYC).", "rev-vdW-DF2 single point (130 atoms): 121 s on 16 vCPUs (AMD EPYC).", "vdW-DF2 relaxation (130 atoms): 494 s on 8 vCPUs (AMD EPYC).", "vdW-DF2 single point (130 atoms): 115 s on 16 vCPUs (Intel Xeon)."]}